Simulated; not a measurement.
{"property": "capture of carriers at a defect's level", "host": "Hf₀.₅Zr₀.₅O₂ in hafnia's polar orthorhombic form, with Hf and Zr in alternate (001) planes", "formula": "HfZrO4", "space_group": "Pc", "defect": "S on a site of O", "symbol": "S_O", "level": "(+4/+3)", "lies_on": "site 2 of O's 4 kinds (2 Hf and 1 Zr at a mean 2.11 Å in the crystal)", "method": "Every value is calculated by DFT, and not measured, in our plane-wave PAW DFT code. Each is under its method's name: the screened hybrid HSE06; DD-r²SCAN, which is r²SCAN with a share of 1/ε∞ = 0.205 of unscreened exact exchange; the middle-range hybrid HISS; or plain r²SCAN, whose gap is too narrow. The cell has 144 sites, on r²SCAN's lattice, with one mean-value k-point and smooth cutoffs centred on 510 eV (HSE06 and HISS) and 540 eV (DD-r²SCAN and r²SCAN). Each charge's start came from a search of many sites, shapes and spins in r²SCAN and HSE06. HSE06 relaxed those starts. To find two states that a downhill path joins, one charge's structure is then given the other charge and relaxed. Each method relaxed both states at those spins, and followed each along the line through the minima, with closed shells kept unpolarised. Lower electronic states were searched for at both minima's structures, and not at the other points. The points take a looser SCF tolerance than the default, which moved a test's energy by under 0.2 meV. Where the carrier leaves its orbital on the defect, the difference of the two curves is extended as a straight line. Levels have Kumagai and Oba's correction (Phys. Rev. B 89, 195205), and count from that method's own band edges. The ions beyond the cell are added, as a second vibration that a point charge displaces, to the relaxation energies, Huang–Rhys factors, light, barriers and cross-sections. Cross-sections follow Alkauskas, Yan and Van de Walle (Phys. Rev. B 90, 075202), on each method's anharmonic curves. All take HSE06's electron–phonon coupling with the bands within 26 meV of the edge, uncorrected for the cell's charge, and a point charge's Sommerfeld factor at HSE06's harmonic mean mass. That analysis is by our own code. There is no spin–orbit coupling, dispersion term, vibrational entropy or narrowing of the gap by vibrations.", "lab_check": {"result": "This kind missed most of the marks that were set before it was compared with measurements. Only its levels passed. The figures are HSE06's, mostly for Si, Ge and GaN, and no gate oxide or silicon nitride was checked.", "levels": "Passed in HSE06 and DD-r²SCAN, and missed in the other two. 55 of 57 were found, and missed by 0.13 eV on average (10% of the gap), and by up to 0.67. DD-r²SCAN's missed by 0.13, HISS's by 0.18 and r²SCAN's by 0.28. Differences within a host missed by 0.14 eV, which is 90% of their mean size, though those over 0.2 eV had the right sign in 93% of pairs. The only three in oxides (Ga₂O₃ and ZnO) were all about 0.4 eV too shallow (34 to 71% of their depth). HSE06's gaps of GaN and AlN are 8% too narrow, and the other hybrids' 5 to 16% too wide. Oxides' gaps may be further off.", "relaxation_energies": "Missed. 20 were too large by 0.17 eV on average (53% of the measured mean), as an offset and not a factor, and the other hybrids' were larger still. In GaN about 0.07 eV of that comes from how the measured ones are defined. Changes within a host were good to 28%, and those over 0.1 eV had the right sign in 96% of pairs. Ten phonon energies were 37% too low, largely as they leave out the ions beyond the cell.", "light": "Missed. All 16 energies were too low, by 0.45 eV on average (17%; DD-r²SCAN's missed by 12% and HISS's by 11%) and by up to 1.3 in ZnO, though changes over 0.2 eV within a host all had the right sign. Ten widths in GaN were within 11% on average, but their order was unreliable.", "cross_sections": "Missed badly. 30 of 44 got a value. The 16 that release under three times their relaxation energy were off by a median factor of 10, and by up to 10⁵. The other 14 were off by a median factor of about 6,000, and by up to 10¹⁰ or more, nearly all too low, as were all 7 at attractive centres.", "barriers": "Missed. The cross-sections' own had a value for only 11, which missed by 0.02 eV on average, or as much as their size. Of the 16 classical barriers on the curves, 8 were under 0.1 eV, and the rest were 0.12 to 2.3 eV. So a high barrier or a small cross-section here doesn't show that the real capture is slow."}, "known_error": "A random sample, of 69 levels of 25 defects, was repeated in HSE06 in a cell about twice as large, at one k-point. In gaps over 2 eV the levels moved by 0.3% of the gap on average, the relaxation energies by 1.5% of their mean and the barriers by 5% of theirs. In narrower gaps those were 1.3%, 7% and 27%, the last mostly in a few cases. Cross-sections typically moved under twofold, but at worst by over 10⁵ (in Ge). By the later, fuller set of those repeats, about one in nine distances between the minima, and one in seven Huang–Rhys factors, moved by 10% or more. Searching 26 crossings in all coordinates changed their barriers by about 20% of their mean, and lowered 5 by over 0.1 eV. In a small cell, VASP's HSE06 repeated 172 sums of the two relaxation energies to 0.3% of their mean in the wider gaps, and to 0.5% in the narrower. In one more it ended in another electronic state, and was 55% higher. A barrier that rests on an extended curve is rough. Searching 47 defects again, with three times the random moves, found a state that was over 0.1 eV lower at 5 of their 154 stable charges (3%), all in oxides.", "definitions": "Q is the mass-weighted distance along the straight line from the higher charge's minimum (x = 0) to the lower's (x = 1). A charge's relaxation energy is its energy at the other's structure above its own minimum. Its phonon energy is from the cell's curvature along Q about that minimum, and its Huang–Rhys factor counts the phonons in its relaxation. A barrier on the curves is the least classical energy at which the two states meet, with the carrier at its band's edge. Tunnelling or a crossing off the line can make a real activation energy far lower, and a repulsive centre's field adds to it. Marcus's is (released − λ)²/4λ, for the mean relaxation energy λ, where the two are within twofold. A capture is inverted if it releases more than the final charge's relaxation energy. Light's energies are vertical ones, between the level and that band's edge. They're given where they lie in the gap and both charges keep the carrier on the defect, and don't show that it glows. A width is at half height, for a Gaussian. It takes one vibration along the line for all those in the cell, and so is narrower than they would give wherever soft and stiff ones both take part. A cross-section is for direct capture by many phonons alone, into one final structure, and is the coefficient over √(3kT/m), with the density-of-states mass. It leaves out capture through excited or hydrogen-like states, other vibrations, Auger capture and light, so a real one can be far larger. The carrier is taken to be in its band, though many oxides trap holes by themselves. A host's atom between the sites, with an empty site beside it, has sometimes just swung aside by about 1 Å, with its bonds whole. A small v is a vacancy.", "notes_with_values_in_HSE06_unless_they_name_another_method": ["In this host HSE06 traps a hole with no defect, about 0.35 eV from its band's edge. So a defect binds one only by as much as its level is deeper than that.", "Some of these results are doubtful; see the notes after them."], "band_gap_eV": {"HSE06": 5.62, "DD-r²SCAN": 6.33, "HISS": 6.49, "r²SCAN": 4.47}, "level_above_valence_band_eV": {"HSE06": 1.91, "DD-r²SCAN": 2.17, "HISS": 2.5, "r²SCAN": 0.97}, "distance_between_the_minima_u½Å": {"HSE06": 3.69, "DD-r²SCAN": 3.68, "HISS": 3.72, "r²SCAN": 3.66}, "longest_move_of_an_atom_Å": {"HSE06": 0.26, "DD-r²SCAN": 0.27, "HISS": 0.26, "r²SCAN": 0.28}, "part_of_each_relaxation_energy_from_ions_beyond_the_cell_eV": 0.29, "states": [{"charge": 4, "net_spin_μB": 0, "structure_in_HSE06": "One S lies between the sites, with 2 O at 1.60 Å, 1 Zr at 2.44 Å and 4 Hf at 2.74 to 3.11 Å. A 3-fold site of O is empty, 1.16 Å from the S. Of the host's other atoms, these have drawn together: O–Zr from 3.45 to 2.88 Å.", "relaxation_is_a_rough_one_from_an_extended_curve_in": "r²SCAN", "relaxation_energy_eV": {"HSE06": 2.18, "DD-r²SCAN": 2.24, "HISS": 2.48, "r²SCAN": 1.92}, "phonon_energy_meV": {"HSE06": 47, "DD-r²SCAN": 48, "HISS": 49, "r²SCAN": 46}, "Huang_Rhys_factor": {"HSE06": 44.0, "DD-r²SCAN": 44.0, "HISS": 48.0, "r²SCAN": 39.0}}, {"charge": 3, "net_spin_μB": 1, "structure_in_HSE06": "One S lies 0.97 Å from a 3-fold site of O, with 2 O at 1.63 to 2.06 Å, 1 Zr at 2.46 Å and 3 Hf at 2.51 to 3.03 Å.", "relaxation_energy_eV": {"HSE06": 1.79, "DD-r²SCAN": 1.86, "HISS": 1.9, "r²SCAN": 1.77}, "phonon_energy_meV": {"HSE06": 30, "DD-r²SCAN": 31, "HISS": 31, "r²SCAN": 29}, "Huang_Rhys_factor": {"HSE06": 53.0, "DD-r²SCAN": 54.0, "HISS": 55.0, "r²SCAN": 54.0}}], "electron_capture": {"reaction": "S_O(+4) + e⁻ → S_O(+3)", "centre": "attractive", "energy_released_eV": {"HSE06": 3.71, "DD-r²SCAN": 4.16, "HISS": 4.0, "r²SCAN": 3.5}, "Marcus's_barrier_eV": {"HSE06": 0.37, "DD-r²SCAN": 0.54, "HISS": 0.37, "r²SCAN": 0.37}, "emitted_light_eV": {"HSE06": 1.92, "DD-r²SCAN": 2.31, "HISS": 2.09, "r²SCAN": 1.73}, "its_width_at_0_K_eV": {"HSE06": 0.56, "DD-r²SCAN": 0.57, "HISS": 0.58, "r²SCAN": 0.56}, "absorbed_light_that_frees_the_carrier_eV": {"HISS": 6.47}, "doubts_on_the_cross_section": "With the coupling at S_O(+4) instead, HSE06 gives 1e-22 cm². An attractive centre often captures much faster through its hydrogen-like states.", "direct_multiphonon_cross_section_at_300_K_cm²": {"HSE06": 1.2e-24, "DD-r²SCAN": "under 1e-24", "HISS": "under 1e-24", "r²SCAN": 3.8e-23}, "in_HSE06": {"coupling_eV_per_u½Å": 0.0008, "coupling_taken_at": "S_O(+3)", "Sommerfeld_factor_at_300_K": 37.0, "coefficient_at_300_K_cm³_per_s": 1.1e-17, "cross_section_cm²": {"150 K": "under 1e-24", "450 K": 6.1e-24}}}, "hole_capture": {"reaction": "S_O(+3) + h⁺ → S_O(+4)", "centre": "repulsive", "energy_released_eV": {"HSE06": 1.91, "DD-r²SCAN": 2.17, "HISS": 2.5, "r²SCAN": 0.97}, "barrier_on_the_curves_eV": {"HSE06": 0.01, "DD-r²SCAN": 0.0, "HISS": 0.0}, "Marcus's_barrier_eV": {"HSE06": 0.0, "DD-r²SCAN": 0.0, "HISS": 0.01, "r²SCAN": 0.1}, "absorbed_light_that_frees_the_carrier_eV": {"HSE06": 3.7, "DD-r²SCAN": 4.02, "HISS": 4.4, "r²SCAN": 2.74}, "doubts_on_the_cross_section": "A point charge overstates the repulsion of so heavy or weakly screened a carrier.", "direct_multiphonon_cross_section_at_300_K_cm²": {"HSE06": 1.2e-19, "DD-r²SCAN": 1.9e-19, "HISS": 1.8e-19, "r²SCAN": 8.2e-22}, "its_range_among_the_hybrids_in_decades": 0.2, "in_HSE06": {"coupling_eV_per_u½Å": 0.017, "coupling_taken_at": "S_O(+4)", "Sommerfeld_factor_at_300_K": 2e-05, "coefficient_at_300_K_cm³_per_s": 9e-13, "cross_section_cm²": {"150 K": 4.9e-21, "450 K": 5.1e-19}, "its_activation_energy_near_300_K_eV": 0.1}}, "agreement_between_methods": {"the_level_lies": {"in the gap's lower half": "HSE06, DD-r²SCAN, HISS and r²SCAN"}, "the_lower_barrier_on_the_curves_is": {"the hole's": "HSE06, DD-r²SCAN, HISS and r²SCAN"}, "the_electron's_capture_is": {"inverted": "HSE06, DD-r²SCAN, HISS and r²SCAN"}, "the_hole's_capture_is": {"not inverted": "HSE06, DD-r²SCAN and r²SCAN", "inverted": "HISS"}, "range_of_λ_among_the_hybrids_as_percent_of_its_mean": 10}, "atoms_in_HSE06": {"orbital_that_takes_the_carrier": "By Löwdin's projections at x = 0.5 and one k-point, which can make like atoms differ, it has 37% on S1 (mostly p), 23% on O1 (mostly p) and 14% on Hf2 (mostly d), and 2% on the half of the atoms that is furthest from the defect.", "bonds_and_near_distances_that_change_most_Å_from_+4_to_+3": ["O1–S1 1.599 → 2.059", "Zr2–O1 2.612 → 2.365", "Hf2–S1 2.742 → 2.510", "O8–Zr1 2.883 → 3.085", "O3–Hf4 2.587 → 2.428", "Hf3–O1 2.461 → 2.349"], "columns": "atom | place at x = 0, in Å from the defect's middle | move to x = 1, in Å | moments at x = 0 and 1, in μB | Bader charges likewise", "nearest_atoms": ["S1 | 0.52 -0.26 0.01 | -0.11 0.22 0.10 | 0.00 0.39 | 1.15 0.35", "O1 | 1.29 -1.57 -0.47 | 0.14 -0.12 -0.10 | 0.00 0.28 | -1.33 -1.20", "O2 | 1.78 0.72 0.06 | 0.05 0.03 0.03 | 0.00 0.05 | -1.35 -1.30", "O3 | -1.21 -1.80 -0.65 | 0.01 -0.07 0.04 | 0.00 0.02 | -1.36 -1.37", "Hf1 | -2.44 -0.84 0.77 | 0.01 -0.02 0.02 | 0.00 0.00 | 2.76 2.75", "Zr1 | -0.05 -0.78 -2.31 | 0.09 -0.06 0.11 | 0.00 0.01 | 2.62 2.64", "Hf2 | 0.39 2.32 0.94 | -0.02 0.02 -0.03 | 0.00 0.11 | 2.71 2.67", "O5 | -3.06 0.87 -0.07 | 0.02 0.00 0.03 | 0.00 0.00 | -1.38 -1.38", "O6 | -1.16 2.83 -0.47 | -0.02 0.05 -0.01 | 0.00 0.01 | -1.40 -1.40", "O7 | 1.67 -1.77 1.98 | -0.01 0.00 0.01 | 0.00 0.00 | -1.39 -1.39", "Hf3 | 3.23 -0.85 0.86 | -0.06 -0.04 -0.07 | 0.00 0.01 | 2.75 2.76", "Hf4 | 0.35 -3.23 0.83 | 0.02 0.10 -0.09 | 0.00 0.00 | 2.77 2.79", "Zr2 | 2.74 -3.21 -1.90 | -0.02 0.03 0.02 | 0.00 0.02 | 2.74 2.75", "O8 | -0.48 0.17 -4.99 | -0.02 0.03 -0.06 | 0.00 0.00 | -1.38 -1.38"]}, "curves_in_HSE06": {"columns": "x | Q in u½Å | the cell's energy in eV above its own minimum, of S_O(+4) | of S_O(+3). Brackets mark a point that the curve leaves out, as one charge's electrons are changing their state there or before it, and a dash one that wasn't obtained.", "points": ["-0.66 | -2.43 | 2.662 | (5.559)", "-0.52 | -1.92 | 1.450 | 4.189", "-0.37 | -1.36 | 0.639 | 3.119", "-0.23 | -0.84 | 0.216 | 2.374", "0.00 | 0.00 | 0.000 | 1.505", "0.25 | 0.92 | 0.184 | 0.838", "0.50 | 1.85 | 0.629 | 0.375", "0.75 | 2.77 | 1.225 | 0.094", "1.00 | 3.69 | 1.897 | 0.000", "1.30 | 4.82 | 2.715 | 0.138", "1.99 | 7.37 | – | 1.149", "3.02 | 11.15 | – | 5.058"]}, "host_crystal": {"primitive_cell_Å": ["0.0000 5.0511 0.0000", "-0.0077 0.0000 5.0781", "5.2654 0.0000 -0.0080"], "supercell_matrix": [[-2, 1, -1], [1, -2, -1], [-1, -2, 1]], "nearest_image_Å": 12.5, "means_over_directions_in_r²SCAN": {"optical_permittivity": 4.88, "static_permittivity": 23.6, "mean_longitudinal_optical_phonon_meV": 83}, "masses_of_one_band_and_valley_in_HSE06": {"electron": {"density_of_states": 1.8, "harmonic_mean": 1.8}, "hole": {"density_of_states": 2.5, "harmonic_mean": 1.7}}}, "notes_on_the_results": {"notes_with_values_in_HSE06_unless_they_name_another_method": ["This S_O(+4) lies 0.44 eV above the lowest that was found at that charge, which lies on site 3 of O's 4 kinds (2 Hf and 2 Zr at a mean 2.19 Å in the crystal). The level between the two charges' lowest states, which needs a change of site, is at 2.35 eV from the valence band's edge.", "In S_O(+4), S has left its site.", "S_O(+4) is never the lowest charge (a negative U), by at least 0.34 eV: +6 and +2 are equal at 1.68 eV from the valence band's edge, though their lowest states and its own aren't all on one kind of site.", "S_O(+3) is never the lowest charge (a negative U), by at least 1.00 eV: +6 and +2 are equal at 1.68 eV from the valence band's edge, though their lowest states and its own aren't all on one kind of site."]}, "run_times": ["HSE06 relaxation and search for lower electronic states in our DFT code, 4 runs (144 atoms): 28 to 50 s each on one H100.", "HSE06 in our DFT code: both charges' relaxations, the points of both curves, and the searches for lower electronic states (144 atoms): 265 s on one H100.", "HSE06 relaxation of the perfect supercell, and band edges in the primitive cell, in our DFT code (144 atoms): 24 s on one H200.", "HSE06 electron–phonon couplings with the band edges in our DFT code (144 atoms): 142 s on one H100.", "DD-r²SCAN in our DFT code: both charges' relaxations, the points of both curves, and the searches for lower electronic states (144 atoms): 281 s on one H100.", "DD-r²SCAN relaxation of the perfect supercell, and band edges in the primitive cell, in our DFT code (144 atoms): 24 s on one H200.", "HISS in our DFT code: both charges' relaxations, the points of both curves, and the searches for lower electronic states (144 atoms): 295 s on one H100.", "HISS relaxation of the perfect supercell, and band edges in the primitive cell, in our DFT code (144 atoms): 34 s on one H200.", "r²SCAN in our DFT code: both charges' relaxations, the points of both curves, and the searches for lower electronic states (144 atoms): 1,094 s on 32 vCPUs (AMD EPYC 9755).", "r²SCAN relaxation of the perfect supercell, and band edges in the primitive cell, in our DFT code (144 atoms): 17 s on 32 vCPUs (AMD EPYC)."]}